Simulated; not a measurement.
{"formula": "GaTe", "space_group": "C2/m", "property": "sound speeds, the Debye temperature, and rough estimates of the thermal conductivity", "method": {"name": "Christoffel's equation for sound, starting from the crystal as relaxed in MS2", "program": "VASP 6.6.1", "run_in": "MS2", "by_quantity": ["Debye temperature, longitudinal speed of sound, transverse speed of sound: MS2, from the elastic constants"], "in_general": "The elastic constants, from strained cells in the ground state's own method, give the speeds and the Debye temperature. Cahill's model gives the conductivity of a glass, and Slack's formula a rough one for the crystal, with no scattering calculated and the anharmonicity guessed from Poisson's ratio. In our test on 51 measured crystals, with r²SCAN's elastic constants, Slack's was typically off by a factor of 2.6, either way. The ground state's own program gives the stresses. Our own scripts fit the elastic constants to them, and apply the published formulas.", "caveats": ["MS2 has no long-range dispersion forces, so any speed that rests on contacts between neutral layers, chains or molecules is unsure."]}, "notes": ["MS2 has no long-range dispersion forces, so any speed that rests on contacts between neutral layers, chains or molecules is unsure."], "values": {"longitudinal_sound_speed_of_a_polycrystal_in_km/s": 2.26, "shear_sound_speed_of_a_polycrystal_in_km/s": 1.39, "Debye_mean_of_the_sound_speeds_in_km/s": 1.31, "highest_sound_speed_in_any_direction_in_km/s": 3.66, "lowest_sound_speed_in_any_direction_in_km/s": 0.88, "acoustic_impedance_of_a_polycrystal_in_MRayl": 11.7, "Debye_temperature_from_the_elastic_constants_in_K": 124, "least_lattice_thermal_conductivity_at_300_K_by_Cahill's_model_in_W/(m_K)": 0.28, "lattice_thermal_conductivity_at_300_K_by_Slack's_formula_in_W/(m_K)": 0.8}, "structure": {"cell": {"a": 18.179, "b": 4.074, "c": 10.763, "beta": 107.53}, "sites": [["Ga", "4i", 0.0626, 0, 0.0837], ["Ga", "4i", 0.2619, 0, 0.695], ["Ga", "4i", 0.3599, 0, 0.584], ["Te", "4i", 0.0448, 0, 0.3223], ["Te", "4i", 0.3355, 0, 0.3293], ["Te", "4i", 0.3481, 0, 0.9428]], "relaxed_in": "MS2", "starting_structure": "a measured one from the Crystallography Open Database"}, "notes_on_the_results": {"notes": ["Sound, from the elastic constants by VASP's MS2: in a polycrystal 2.26 km/s lengthwise and 1.39 in shear, from a bulk modulus of 13.2 GPa, a shear modulus of 10.0 GPa and a density of 5.17 g/cm³. Its acoustic impedance is 11.7 MRayl.", "The three waves' speeds in km/s are 1.91, 1.47 and 0.98 along a; 3.66, 1.96 and 0.88 along b; 2.56, 1.24 and 0.91 along c. Over all directions they range from 0.88 to 3.66.", "Debye temperature: 124 K, from a mean speed of 1.31 km/s, which is over the single crystal's directions and weights the slowest waves most.", "Cahill's model gives 0.28 W/(m K) at 300 K for the conductivity that its lattice would have as a glass, which is roughly the least that it could have.", "Slack's formula gives 0.75 W/(m K) at 300 K, for 12 atoms in the primitive cell and a Grüneisen parameter of 1.28, which is only guessed from Poisson's ratio, 0.20. No scattering of phonons was calculated."]}, "run_times": {"this_calculation": ["The learned potential PET-OMat, finite-difference Hessian to precondition DFT's relaxation, 9 runs (12 atoms): 8 to 12 s each on 4 vCPUs (Intel Xeon), summing to 97 s.", "VASP, MS2 relaxation in a fixed cell for the elastic constants, 9 runs (12 atoms, 60 k-points): from 9.4 min (3 steps) to 36 min (8 steps) on 16 vCPUs, summing to 3.0 h.", "Together these used 48 vCPU-hours."]}}